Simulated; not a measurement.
{"formula": "La2MgNi4Si3", "space_group": "P-4m2", "property": "orbital make-up of the electronic states", "method": {"name": "r²SCAN, with Löwdin's projections of the states", "program": "our DFT code", "known_error": "In our tests on 61 crystals, our DFT code and VASP agreed within 0.05 eV on a centre and 1 point on a share nine times in ten, but another choice of orbitals often changes a share by 10 to 60% of itself, and typically moves a centre by 0.1 eV, or by 0.3 for an early metal's d and 0.7 for a metal's p."}, "notes": ["Our DFT code projects the states on free atoms' orbitals, made orthogonal by Löwdin's method, and our own script averages over energy, so counts and shares are approximate.", "A shell's centre is the mean energy of the middle 80% of its filled states, over all its element's atoms, and its marks are the means around their 10% and 90% points. Its count includes its share of the bonds, so a formally empty shell has one too.", "Energies are from the Fermi level, and states are counted down to −12 eV, or −17 for La 5d and Si 3p. A shell may have gaps between its marks, so its centre is a mean and needn't be a level. Weight in a distant band can pull a mark far out, and the centre too.", "Densities of states are of both spins, and are converged to about 5%, except beside narrow peaks and in dips. Those at the Fermi level are averaged over about 0.1 eV, so beside a steep edge they take in its tail.", "The rest of the states lies in shells that aren't named, such as most elements' outer s, or in no orbital, as between the atoms. Most metals' empty p shells aren't projected on, so their neighbours' counts and shares take in part of that weight.", "The d shell of La is wide enough to take in part of the neighbours' states, so its weight in the filled states and at the Fermi level can be too high.", "The f shell of La is empty in the free atom, so its count is mixed in from other states, and its weight in the filled states and at the Fermi level depends much on the projection."], "values": {"filled_shells": {"La 5d": {"electrons_per_atom": 2.4, "centre_eV": -2.67, "lower_mark_eV": -7.3, "upper_mark_eV": -0.3}, "La 4f": {"electrons_per_atom": 0.2, "centre_eV": -1.82, "lower_mark_eV": -4.5, "upper_mark_eV": -0.2}, "Ni 3d": {"electrons_per_atom": 8.9, "centre_eV": -2.01, "lower_mark_eV": -3.3, "upper_mark_eV": -0.9}, "Si 3p": {"electrons_per_atom": 3.2, "centre_eV": -3.07, "lower_mark_eV": -5.6, "upper_mark_eV": -0.6}}, "states_at_the_fermi_level_per_eV_per_atom": 0.54, "mean_states_per_eV_per_atom_in_ranges_from_the_fermi_level": {"−1.5 to 0 eV": 0.78, "−0.3 to 0 eV": 0.66, "0 to 0.3 eV": 0.59, "0 to 1.5 eV": 0.46}, "shares_at_the_fermi_level_percent": {"Ni 3d": 39, "Si 3p": 24, "La 5d": 22, "La 4f": 3, "the rest": 12}, "states_at_the_fermi_level_per_eV_per_atom_of_its_element": {"La 5d": 0.6, "La 4f": 0.074, "Ni 3d": 0.53, "Si 3p": 0.43}}, "structure": {"cell": {"a": 4.13, "c": 9.779}, "sites": [["La", "2g", 0, 0.5, 0.2581], ["Mg", "1a", 0, 0, 0], ["Ni", "1c", 0.5, 0.5, 0.5], ["Ni", "1d", 0, 0, 0.5], ["Ni", "2g", 0, 0.5, 0.8598], ["Si", "1b", 0.5, 0.5, 0], ["Si", "2g", 0, 0.5, 0.6178]], "relaxed_in": "r²SCAN", "starting_structure": "a calculated one from the Alexandria database"}, "ground_state": {"method": "r²SCAN", "program": "our DFT code", "energy_above_hull_meV_per_atom": 29, "magnetic_order": "none"}, "notes_on_the_results": {"notes": ["Within 1.5 eV of the Fermi level the density of states, per eV and atom and averaged over about 0.1 eV, is highest (1.29) at −1.45 eV. Within 1.5 eV of the Fermi level it is lowest (0.22) at the upper end of that range."]}, "run_times": {"this_property": ["Our DFT code, r²SCAN single point with density of states (10 atoms, 324 k-points, 1,792-point k-mesh for the density of states): 30 s on 16 vCPUs (AMD EPYC)."]}}